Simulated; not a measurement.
{"series": "Reduction of M(IV) with 4 × chloride, at a net charge of 0, to M(III), with no proton", "what_changes": "the element M", "about": "These values are gathered from the members' own records, and the series may have further members that aren't given here. A pair of members is compared in the methods that have both. The methods disagree on it if two put it in opposite orders, each by more than any stated margin, and it's otherwise too close to tell if one is within that margin. Signs are counted likewise. A percentage is null where the mean size is within the margin. Agreement between methods doesn't show that they're right.", "quantities": [{"quantity": "standard potential against the hydrogen electrode, in V, with 12 outer waters", "methods_and_checks": ["Single points in def2-TZVPD and SMD water, with any CCSD(T) in a local approximation (DLPNO) and near its basis limit, on B3LYP-D4's structures and vibrations of the lowest forms that a learned potential proposed, at 25 °C. Any CCSD(T) has ωB97M-V's outer waters. All methods share their arrangements, which scatter by about 6 kJ/mol a solute, so small differences between members may be chance. Against 76 potentials that were measured, or follow from measured constants, ωB97M-V's values with 12 outer waters were 0.20 V off on average (34% of their mean size), with a mean error of +0.12. The other methods' average misses were: PBE0-D3(BJ) 0.19, r²SCAN-D4 0.31, CCSD(T) 0.08 (on 12). Between like-charged cases that differ only in the ion or the ligand, the 104 changes were off by 35% of their measured mean size, and 96% of the 83 of 0.2 V or more had the right sign. Within one oxidation state, the 46 changes were off by 14% of their measured mean size, and 100% of the 35 of 0.2 V or more had the right sign. The check of ωB97M-V, whose marks were 0.3 V, 50% and 85%, was passed."], "members": [{"member": "Ti", "note": "[TiCl₄(H₂O)₂] + e⁻ ⇌ [TiCl₄(H₂O)₂]⁻.", "ωB97M-V": 0.72, "PBE0-D3(BJ)": 0.46, "r²SCAN-D4": -0.1}, {"member": "Mo", "note": "[MoCl₄(H₂O)₂] + e⁻ ⇌ [MoCl₄(H₂O)₂]⁻.", "ωB97M-V": 0.83, "PBE0-D3(BJ)": 0.66, "r²SCAN-D4": 0.37}, {"member": "Ir", "note": "[IrCl₄(H₂O)₂] + e⁻ ⇌ [IrCl₄(H₂O)₂]⁻.", "ωB97M-V": 1.51, "PBE0-D3(BJ)": 1.24, "r²SCAN-D4": 0.89}], "agreement": {"margin": 0.05, "all methods": {"on_each_member's_sign": {"agree": 2, "disagree": 1}, "on_each_pair's_order": {"agree": 3, "disagree": 0}}, "PBE0-D3(BJ) against ωB97M-V": {"on_each_member's_sign": {"agree": 3, "disagree": 0}, "on_each_pair's_order": {"agree": 3, "disagree": 0}, "mean_difference": -0.233, "mean_absolute_difference_as_percent_of_the_mean_size": 22.9, "mean_absolute_difference_in_changes_between_members_as_percent_of_their_mean_size": 12.7}, "r²SCAN-D4 against ωB97M-V": {"on_each_member's_sign": {"agree": 2, "disagree": 1}, "on_each_pair's_order": {"agree": 3, "disagree": 0}, "mean_difference": -0.633, "mean_absolute_difference_as_percent_of_the_mean_size": 62.1, "mean_absolute_difference_in_changes_between_members_as_percent_of_their_mean_size": 45.6}}}, {"quantity": "standard potential against the hydrogen electrode, in V, with no outer waters", "methods_and_checks": ["Single points in def2-TZVPD and SMD water, with any CCSD(T) in a local approximation (DLPNO) and near its basis limit, on B3LYP-D4's structures and vibrations of the lowest forms that a learned potential proposed, at 25 °C. Each species' form was chosen by ωB97M-V, allowing for outer waters, and so needn't be its lowest without them, or in another method. Against 76 potentials that were measured, or follow from measured constants, ωB97M-V's values with no outer waters were 0.47 V off on average (83% of their mean size), with a mean error of +0.43. The other methods' average misses were: PBE0-D3(BJ) 0.36, r²SCAN-D4 0.27, LC-ωPBE-D3(BJ) 0.44, CCSD(T) 0.29 (on 12). Between like-charged cases that differ only in the ion or the ligand, the 104 changes were off by 29% of their measured mean size, and 99% of the 83 of 0.2 V or more had the right sign. Within one oxidation state, the 46 changes were off by 18% of their measured mean size, and 100% of the 35 of 0.2 V or more had the right sign. The check of ωB97M-V, whose marks were 0.3 V, 50% and 85%, was missed."], "members": [{"member": "Ti", "note": "[TiCl₄(H₂O)₂] + e⁻ ⇌ [TiCl₄(H₂O)₂]⁻.", "ωB97M-V": 0.78, "PBE0-D3(BJ)": 0.32, "r²SCAN-D4": -0.15, "LC-ωPBE-D3(BJ)": 0.75}, {"member": "Mo", "note": "[MoCl₄(H₂O)₂] + e⁻ ⇌ [MoCl₄(H₂O)₂]⁻.", "ωB97M-V": 1.02, "PBE0-D3(BJ)": 0.64, "r²SCAN-D4": 0.44, "LC-ωPBE-D3(BJ)": 0.94}, {"member": "Ir", "note": "[IrCl₄(H₂O)₂] + e⁻ ⇌ [IrCl₄(H₂O)₂]⁻.", "ωB97M-V": 1.72, "PBE0-D3(BJ)": 1.24, "r²SCAN-D4": 0.98, "LC-ωPBE-D3(BJ)": 1.48}], "agreement": {"margin": 0.05, "all methods": {"on_each_member's_sign": {"agree": 2, "disagree": 1}, "on_each_pair's_order": {"agree": 3, "disagree": 0}}, "PBE0-D3(BJ) against ωB97M-V": {"on_each_member's_sign": {"agree": 3, "disagree": 0}, "on_each_pair's_order": {"agree": 3, "disagree": 0}, "mean_difference": -0.44, "mean_absolute_difference_as_percent_of_the_mean_size": 37.5, "mean_absolute_difference_in_changes_between_members_as_percent_of_their_mean_size": 10.6}, "r²SCAN-D4 against ωB97M-V": {"on_each_member's_sign": {"agree": 2, "disagree": 1}, "on_each_pair's_order": {"agree": 3, "disagree": 0}, "mean_difference": -0.75, "mean_absolute_difference_as_percent_of_the_mean_size": 63.9, "mean_absolute_difference_in_changes_between_members_as_percent_of_their_mean_size": 37.2}, "LC-ωPBE-D3(BJ) against ωB97M-V": {"on_each_member's_sign": {"agree": 3, "disagree": 0}, "on_each_pair's_order": {"agree": 3, "disagree": 0}, "mean_difference": -0.117, "mean_absolute_difference_as_percent_of_the_mean_size": 9.9, "mean_absolute_difference_in_changes_between_members_as_percent_of_their_mean_size": 22.3}}}]}